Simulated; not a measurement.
{"series": "Ions by the loss of Cl from RuClₙ(OH), in the gas", "what_changes": "the number of Cl ligands, n", "about": "These values are gathered from the members' own records, and the series may have further members that aren't given here. A pair of members is compared in the methods that have both. The methods disagree on it if two put it in opposite orders, each by more than any stated margin, and it's otherwise too close to tell if one is within that margin. Signs are counted likewise. A percentage is null where the mean size is within the margin. Agreement between methods doesn't show that they're right.", "quantities": [{"quantity": "the threshold at 0 K of dissociative attachment, with the electron on what is lost, in eV", "methods_and_checks": ["A threshold is the least energy that an electron has to bring for the parts at rest, with no barrier or resonance calculated, and a negative one means that the step gives out energy. Single points in PySCF, in a triple-zeta basis with diffuse functions (quadruple zeta for CCSD(T)), on ωB97X-D3(BJ) structures, with a shared spin–orbit shift and, unless the value is vertical, zero-point energy. A member may never have been made. Each ion has the lowest form that any start reached. Other isomers weren't searched for, and may lie lower. Thresholds of attachment aren't checked against measurements."], "members": [{"member": "e⁻ + RuCl(OH) → Ru(OH) + Cl⁻", "ωB97M-V": 0.54, "PBE0-D3(BJ)": 0.72, "r²SCAN-D4": 0.81, "B2GP-PLYP-D3(BJ)": 0.68, "CCSD(T)": 0.79}, {"member": "e⁻ + RuCl2(OH) → RuCl(OH) + Cl⁻", "note": "The doublet of RuCl2(OH) lies too close to its quartet to be sure of its spin.", "ωB97M-V": -1.0, "PBE0-D3(BJ)": -0.82, "r²SCAN-D4": -0.55, "B2GP-PLYP-D3(BJ)": -0.9, "CCSD(T)": -0.95}, {"member": "e⁻ + RuCl3(OH) → RuCl2(OH) + Cl⁻", "note": "The doublet of RuCl2(OH) lies too close to its quartet to be sure of its spin.", "ωB97M-V": -1.11, "PBE0-D3(BJ)": -1.02, "r²SCAN-D4": -0.9, "B2GP-PLYP-D3(BJ)": -0.79, "CCSD(T)": -0.99}], "agreement": {"margin": 0.05, "all methods": {"on_each_member's_sign": {"agree": 3, "disagree": 0}, "on_each_pair's_order": {"agree": 2, "disagree": 1}}, "PBE0-D3(BJ) against ωB97M-V": {"on_each_member's_sign": {"agree": 3, "disagree": 0}, "on_each_pair's_order": {"agree": 3, "disagree": 0}, "mean_difference": 0.15, "mean_absolute_difference_as_percent_of_the_mean_size": 17.0, "mean_absolute_difference_in_changes_between_members_as_percent_of_their_mean_size": 5.5}, "r²SCAN-D4 against ωB97M-V": {"on_each_member's_sign": {"agree": 3, "disagree": 0}, "on_each_pair's_order": {"agree": 3, "disagree": 0}, "mean_difference": 0.31, "mean_absolute_difference_as_percent_of_the_mean_size": 35.1, "mean_absolute_difference_in_changes_between_members_as_percent_of_their_mean_size": 14.5}, "B2GP-PLYP-D3(BJ) against ωB97M-V": {"on_each_member's_sign": {"agree": 3, "disagree": 0}, "on_each_pair's_order": {"agree": 2, "disagree": 1}, "mean_difference": 0.187, "mean_absolute_difference_as_percent_of_the_mean_size": 21.1, "mean_absolute_difference_in_changes_between_members_as_percent_of_their_mean_size": 13.3}, "CCSD(T) against ωB97M-V": {"on_each_member's_sign": {"agree": 3, "disagree": 0}, "on_each_pair's_order": {"agree": 2, "disagree": 0, "too_close_to_tell": 1}, "mean_difference": 0.14, "mean_absolute_difference_as_percent_of_the_mean_size": 15.8, "mean_absolute_difference_in_changes_between_members_as_percent_of_their_mean_size": 12.1}}}, {"quantity": "the threshold at 0 K of dissociative ionisation, in eV", "methods_and_checks": ["A threshold is the least energy that an electron has to bring for the parts at rest, with no barrier or resonance calculated, and a negative one means that the step gives out energy. Single points in PySCF, in a triple-zeta basis with diffuse functions (quadruple zeta for CCSD(T)), on ωB97X-D3(BJ) structures, with a shared spin–orbit shift and, unless the value is vertical, zero-point energy. A member may never have been made. Each ion has the lowest form that any start reached. Other isomers weren't searched for, and may lie lower. The check that follows covers only the members that are marked as within it. On 16 measured thresholds of dissociative ionisation (of halomethanes, three hydrides and three carbonyls), ωB97M-V is off by a mean of 0.25 eV (2.1%), which passes the limit of 3% that was set beforehand, as do its trends."], "members": [{"member": "e⁻ + RuCl(OH) → Ru(OH)⁺ + Cl + 2 e⁻", "ωB97M-V": 11.8, "PBE0-D3(BJ)": 11.87, "r²SCAN-D4": 12.0, "B2GP-PLYP-D3(BJ)": 11.81, "CCSD(T)": 11.9}, {"member": "e⁻ + RuCl2(OH) → RuCl(OH)⁺ + Cl + 2 e⁻", "note": "The doublet of RuCl2(OH) lies too close to its quartet to be sure of its spin.", "ωB97M-V": 11.77, "PBE0-D3(BJ)": 11.79, "r²SCAN-D4": 11.92, "B2GP-PLYP-D3(BJ)": 11.72, "CCSD(T)": 11.81}, {"member": "e⁻ + RuCl3(OH) → RuCl2(OH)⁺ + Cl + 2 e⁻", "ωB97M-V": 11.76, "PBE0-D3(BJ)": 11.59, "r²SCAN-D4": 11.52, "B2GP-PLYP-D3(BJ)": 11.63, "CCSD(T)": 11.66}], "agreement": {"margin": 0.05, "all methods": {"on_each_member's_sign": {"agree": 3, "disagree": 0}, "on_each_pair's_order": {"agree": 0, "disagree": 0, "too_close_to_tell": 3}}, "PBE0-D3(BJ) against ωB97M-V": {"on_each_member's_sign": {"agree": 3, "disagree": 0}, "on_each_pair's_order": {"agree": 0, "disagree": 0, "too_close_to_tell": 3}, "mean_difference": -0.0267, "mean_absolute_difference_as_percent_of_the_mean_size": 0.7, "mean_absolute_difference_in_changes_between_members_as_percent_of_their_mean_size": null}, "r²SCAN-D4 against ωB97M-V": {"on_each_member's_sign": {"agree": 3, "disagree": 0}, "on_each_pair's_order": {"agree": 0, "disagree": 0, "too_close_to_tell": 3}, "mean_difference": 0.0367, "mean_absolute_difference_as_percent_of_the_mean_size": 1.7, "mean_absolute_difference_in_changes_between_members_as_percent_of_their_mean_size": null}, "B2GP-PLYP-D3(BJ) against ωB97M-V": {"on_each_member's_sign": {"agree": 3, "disagree": 0}, "on_each_pair's_order": {"agree": 0, "disagree": 0, "too_close_to_tell": 3}, "mean_difference": -0.0567, "mean_absolute_difference_as_percent_of_the_mean_size": 0.5, "mean_absolute_difference_in_changes_between_members_as_percent_of_their_mean_size": null}, "CCSD(T) against ωB97M-V": {"on_each_member's_sign": {"agree": 3, "disagree": 0}, "on_each_pair's_order": {"agree": 0, "disagree": 0, "too_close_to_tell": 3}, "mean_difference": 0.0133, "mean_absolute_difference_as_percent_of_the_mean_size": 0.7, "mean_absolute_difference_in_changes_between_members_as_percent_of_their_mean_size": null}}}, {"quantity": "the threshold at 0 K of dissociative attachment, with the electron on what remains, in eV", "methods_and_checks": ["A threshold is the least energy that an electron has to bring for the parts at rest, with no barrier or resonance calculated, and a negative one means that the step gives out energy. Single points in PySCF, in a triple-zeta basis with diffuse functions (quadruple zeta for CCSD(T)), on ωB97X-D3(BJ) structures, with a shared spin–orbit shift and, unless the value is vertical, zero-point energy. A member may never have been made. Each ion has the lowest form that any start reached. Other isomers weren't searched for, and may lie lower. Thresholds of attachment aren't checked against measurements."], "members": [{"member": "e⁻ + RuCl(OH) → Ru(OH)⁻ + Cl", "note": "The triplet of Ru(OH)⁻ lies too close to its quintet to be sure of its spin.", "ωB97M-V": 3.28, "PBE0-D3(BJ)": 3.35, "r²SCAN-D4": 3.33, "B2GP-PLYP-D3(BJ)": 3.2, "CCSD(T)": 3.07}, {"member": "e⁻ + RuCl2(OH) → RuCl(OH)⁻ + Cl", "note": "The doublet of RuCl2(OH) lies too close to its quartet to be sure of its spin.", "ωB97M-V": 0.47, "PBE0-D3(BJ)": 0.81, "r²SCAN-D4": 1.09, "B2GP-PLYP-D3(BJ)": 0.52, "CCSD(T)": 0.47}, {"member": "e⁻ + RuCl3(OH) → RuCl2(OH)⁻ + Cl", "note": "CCSD(T) is unsure, since its triples move it by 0.82 eV for this value.", "ωB97M-V": -0.62, "PBE0-D3(BJ)": -0.35, "r²SCAN-D4": -0.01, "B2GP-PLYP-D3(BJ)": -0.28, "CCSD(T)": -0.58}], "agreement": {"margin": 0.05, "all methods": {"on_each_member's_sign": {"agree": 2, "disagree": 0, "too_close_to_tell": 1}, "on_each_pair's_order": {"agree": 3, "disagree": 0}}, "PBE0-D3(BJ) against ωB97M-V": {"on_each_member's_sign": {"agree": 3, "disagree": 0}, "on_each_pair's_order": {"agree": 3, "disagree": 0}, "mean_difference": 0.227, "mean_absolute_difference_as_percent_of_the_mean_size": 15.6, "mean_absolute_difference_in_changes_between_members_as_percent_of_their_mean_size": 6.9}, "r²SCAN-D4 against ωB97M-V": {"on_each_member's_sign": {"agree": 2, "disagree": 0, "too_close_to_tell": 1}, "on_each_pair's_order": {"agree": 3, "disagree": 0}, "mean_difference": 0.427, "mean_absolute_difference_as_percent_of_the_mean_size": 29.3, "mean_absolute_difference_in_changes_between_members_as_percent_of_their_mean_size": 14.6}, "B2GP-PLYP-D3(BJ) against ωB97M-V": {"on_each_member's_sign": {"agree": 3, "disagree": 0}, "on_each_pair's_order": {"agree": 3, "disagree": 0}, "mean_difference": 0.103, "mean_absolute_difference_as_percent_of_the_mean_size": 10.8, "mean_absolute_difference_in_changes_between_members_as_percent_of_their_mean_size": 10.8}, "CCSD(T) against ωB97M-V": {"on_each_member's_sign": {"agree": 3, "disagree": 0}, "on_each_pair's_order": {"agree": 3, "disagree": 0}, "mean_difference": -0.0567, "mean_absolute_difference_as_percent_of_the_mean_size": 5.7, "mean_absolute_difference_in_changes_between_members_as_percent_of_their_mean_size": 6.4}}}]}